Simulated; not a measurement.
{"property": "formation energy and charge levels of a defect in a 2D semiconductor or insulator", "host": "monolayer ZrSe₂ (1T)", "formula": "ZrSe2", "defect": "Au on a site of Zr", "symbol": "Au_Zr", "series": ["Atoms on a site of Zr, in monolayer ZrSe₂, with what is put in changing", "Monolayers with Au on the site of a cation, with the host changing"], "method": "Plane-wave PAW DFT in our DFT code, on a free-standing monolayer that repeats only in its plane, with no symmetry and no vibrations. r²SCAN+rVV10 made 72 rough relaxations in a cell of 36 sites at one k-point, from different sites, remade bonds, random moves and net spins, and from the lowest neutral shapes among 120 relaxations in a learned potential. The search had no starts from the learned potential PET-MAD. In 3,051 other cases its starts gave a neutral form over 0.1 eV (4% of a typical gap) below the other first starts' in 1.0%, and such a form of another defect in 2.4%. That test covered only neutral states. r²SCAN+rVV10 relaxed the lowest few at each charge in the main cell of 108 sites at Γ, and HSE06, which has no dispersion here, relaxed the lowest few of those, and each charge's shape at the next. r²SCAN+rVV10 also tried HSE06's lowest. rev-vdW-DF2 relaxed only r²SCAN+rVV10's lowest, or failing that HSE06's. Each of these three functionals has its own lattice, which is held. Forces were brought under 0.025 eV/Å. The charges from −2 to +2 were tried. The screened hybrid is a single point on HSE06's structure. It is r²SCAN with a share of exact exchange that follows the sheet's calculated screening, from 7% at short range to 100% at long range. Spin–orbit coupling is only in the values that name it, which are single points with any moment along the normal. Each listed charge's lowest state in the main cell was tested by our DFT code's search for lower electronic states. A charged cell is corrected to a lone defect by our own form of the dielectric-slab correction (after Komsa and others, Phys. Rev. X 4, 031044), with r²SCAN+rVV10's static polarisabilities and the far atoms' potentials.", "lab_check_and_known_error": "This kind missed its lab check for levels, sites and ionisation energies, and passed it for the type of doping. The levels were measured by tunnelling in Mo and W dichalcogenides on substrates, while these sheets are free, and are themselves uncertain by 0.1 to 0.35 eV. With spin–orbit shifts added, HSE06's one-electron levels missed 21 measured depths by 0.30 eV on average (14% of the gap, against a mark of 10%), mostly by being shallower, and ordered 87% of clearly different pairs rightly. Its charge transition levels missed 12 by 0.29 eV (15%), the screened hybrid's by 0.27 (14%), and both ordered only 55% rightly. HSE06 had the measured type of doping in 24 of 26 cases, and the site, shape or spin in 10 of 14, some of them measured on thicker crystals, and two hosts' ionisation energies missed by 3% on average. Before doubtful measurements were set aside those were 25 of 29, 10 of 15 and, for three hosts, 6%. No formation energy was checked against a measurement. In r²SCAN+rVV10, and mostly in Mo and W dichalcogenides, a cell about twice as large moved formation energies and levels by 0.02 eV on average (under 1% of the mean energy or gap), though a shallow carrier's can move by 0.2. In that functional VASP repeated 49 formation energies to 0.02 eV on average (0.7% of their mean size), and 99 levels to under 0.01 eV (0.3% of the gap). In 59 cases from across this kind, a search with three times the starts found an HSE06 state that was over 0.1 eV lower (4% of a typical gap) at 10 of 195 charges, by up to 0.85 eV, though at none in a Mo or W dichalcogenide.", "definitions": "A defect counts as named while its guests stay near their sites and no other atom leaves its own by most of a bond. Other defects of the same atoms, such as swaps, weren't searched in full. Charge transition levels are thermodynamic, between the lowest shapes and spins found at each charge, and include the weakly screened energy of charging a sheet in vacuum. Of the band gaps, only the screened hybrid's and G₀W₀'s have that energy too, so a level just beyond another method's edge (a negative depth) can be inside a free sheet's gap. The screened hybrid's depths can be a few tenths of an eV too large, as its gap is mostly wider than G₀W₀'s and lacks spin–orbit coupling. A substrate or a dielectric would narrow the gap, and make donors and acceptors shallower. A carrier spreads over the cell if its mean weight on the outer half of the atoms is over 60% of that on all. A charge that is only such a carrier isn't counted, and a method that doesn't hold a charge has no value for its levels. A defect that is positive at mid-gap acts as a donor, and one that is negative as an acceptor, while a neutral one may still be a deep trap. There two charges are given where a level lies within 0.1 eV, and a neutral defect's spread carrier counts as given up. The screening length is 2π times the in-plane polarisability. One-electron levels are Kohn–Sham eigenvalues above that method's valence band, aligned by the far atoms with no charge correction. They're among the ten bands on either side of the last filled one, less those that spread over the cell. Without spin or spin–orbit coupling each holds two electrons. HSE06's solid reservoirs have r²SCAN+rVV10's cells, which are scaled to its own minimum unless they hold layers, chains or molecules. In a limit that is rich in one of the host's elements, the monolayer sets the other's, and no further compound is considered. A method in which the monolayer is unstable against its elements has no such limits. Heights count from the bent sheet, and nearest atoms are in Å from the defect's middle, with z along the normal. Moments are Hirshfeld's. A small v is a vacancy.", "notes": ["Au_Zr(+1) is counted, in r²SCAN+rVV10 and the runs that start from it, with another shape. There: One Au lies on a site of Zr, with 6 Se at 2.58 Å.", "Au_Zr(0) ended with another shape in rev-vdW-DF2 than it started with.", "At the charge +2, r²SCAN+rVV10 didn't hold a further hole at the defect.", "In the screened hybrid the charge -2 is stable over less than 0.15 eV, which is within the method's error."], "host_values": {"lattice_constants_Å": {"HSE06": [3.792], "r²SCAN+rVV10": [3.793], "rev-vdW-DF2": [3.777]}, "bonds_in_HSE06_Å": {"Zr–Se": [2.69]}, "band_gap_eV": {"HSE06": 1.21, "screened hybrid": 1.82, "r²SCAN+rVV10": 0.84, "rev-vdW-DF2": 0.46, "r²SCAN+rVV10 with spin–orbit coupling": 0.69, "G₀W₀ from r²SCAN, on HSE06's structure": 1.74}, "valence_band_from_the_vacuum_eV": {"HSE06": -6.18, "screened hybrid": -6.5, "r²SCAN+rVV10": -5.99, "rev-vdW-DF2": -5.76, "r²SCAN+rVV10 with spin–orbit coupling": -5.83}, "static_screening_length_in_r²SCAN+rVV10_Å": 169.1, "carriers_trapped_by_the_perfect_sheet": {"about": "In the same cells and methods, the sheet with no defect was searched for a pair of holes or of electrons that traps itself, from joined atoms and broken bonds, and in HSE06 for a single carrier, from a few distortions. A positive depth means that they are lower trapped than in the band, and a negative one that the state is metastable. No barrier to trapping was calculated, and none of this was checked against a measurement.", "states": [{"carriers": "two holes", "structure_in_HSE06": "Of the host's atoms, these have drawn together: Se–Se from 3.79 to 2.39 Å. Of the host's atoms, these have drawn apart: Se–Zr from 2.69 to 3.69 Å (×2). The sheet bends by 0.3 Å across the cell.", "transition": "(+2/0)", "above_the_valence_band_eV": {"HSE06": -0.48, "screened hybrid": -0.25, "r²SCAN+rVV10": -0.73}}]}, "formation_energy_eV_per_formula_unit": {"HSE06": -4.71, "r²SCAN+rVV10": -4.49, "rev-vdW-DF2": -3.9}}, "formation_energy_when_neutral_eV": {"caution": "Some of these results are doubtful; see the notes after them.", "from fcc Au and hcp Zr": {"HSE06": 6.05, "r²SCAN+rVV10": 5.97, "rev-vdW-DF2": 5.08}, "on the two limits": "They are lower bounds, since a guest's own compounds with the host's elements may form first, which can raise them by several eV.", "Zr-rich, with Au from fcc Au": {"HSE06": 6.05, "r²SCAN+rVV10": 5.97, "rev-vdW-DF2": 5.08}, "Se-rich, with Au from fcc Au": {"HSE06": 1.34, "r²SCAN+rVV10": 1.49, "rev-vdW-DF2": 1.19}, "notes_on_the_results": {"caution": ["In rev-vdW-DF2 a carrier spreads over the cell, unlike in HSE06."]}}, "charge_with_the_Fermi_level_at_mid_gap": {"HSE06": "-1", "screened hybrid": "-1", "r²SCAN+rVV10": "-1", "rev-vdW-DF2": "-1"}, "charges_stable_within_the_gap": {"HSE06": [1, -1], "screened hybrid": [1, 0, -1, -2]}, "charge_transition_levels": [{"transition": "(+1/0)", "caution": "Some of these results are doubtful; see the notes after them.", "from_the_vacuum_eV": {"HSE06": -5.91, "screened hybrid": -6.11, "r²SCAN+rVV10": -5.92, "rev-vdW-DF2": -6.1, "r²SCAN+rVV10 with spin–orbit coupling": -5.89}, "above_the_valence_band_eV": {"HSE06": 0.27, "screened hybrid": 0.39, "r²SCAN+rVV10": 0.07, "rev-vdW-DF2": -0.34, "r²SCAN+rVV10 with spin–orbit coupling": -0.06}, "below_the_conduction_band_eV": {"HSE06": 0.94, "screened hybrid": 1.44, "r²SCAN+rVV10": 0.77, "rev-vdW-DF2": 0.8, "r²SCAN+rVV10 with spin–orbit coupling": 0.74}, "notes_on_the_results": {"caution": ["In rev-vdW-DF2 a carrier spreads over the cell, unlike in HSE06. At the charge +1, r²SCAN+rVV10 has another shape or spin than HSE06, and rev-vdW-DF2 starts from that. In HSE06 the charge 0 is never the lowest (negative U)."]}}, {"transition": "(0/-1)", "caution": "Some of these results are doubtful; see the notes after them.", "from_the_vacuum_eV": {"HSE06": -5.98, "screened hybrid": -5.97, "r²SCAN+rVV10": -5.87, "rev-vdW-DF2": -5.62, "r²SCAN+rVV10 with spin–orbit coupling": -5.85}, "above_the_valence_band_eV": {"HSE06": 0.2, "screened hybrid": 0.53, "r²SCAN+rVV10": 0.12, "rev-vdW-DF2": 0.14, "r²SCAN+rVV10 with spin–orbit coupling": -0.01}, "below_the_conduction_band_eV": {"HSE06": 1.0, "screened hybrid": 1.29, "r²SCAN+rVV10": 0.72, "rev-vdW-DF2": 0.32, "r²SCAN+rVV10 with spin–orbit coupling": 0.7}, "notes_on_the_results": {"caution": ["In rev-vdW-DF2 a carrier spreads over the cell, unlike in HSE06. In HSE06 the charge 0 is never the lowest (negative U)."]}}, {"transition": "(-1/-2)", "caution": "Some of these results are doubtful; see the notes after them.", "from_the_vacuum_eV": {"HSE06": -4.68, "screened hybrid": -4.73, "r²SCAN+rVV10": -4.71, "rev-vdW-DF2": -4.79, "r²SCAN+rVV10 with spin–orbit coupling": -4.7}, "above_the_valence_band_eV": {"HSE06": 1.49, "screened hybrid": 1.77, "r²SCAN+rVV10": 1.28, "rev-vdW-DF2": 0.97, "r²SCAN+rVV10 with spin–orbit coupling": 1.14}, "below_the_conduction_band_eV": {"HSE06": -0.29, "screened hybrid": 0.05, "r²SCAN+rVV10": -0.44, "rev-vdW-DF2": -0.52, "r²SCAN+rVV10 with spin–orbit coupling": -0.45}, "notes_on_the_results": {"caution": ["At the charge -2 the carrier is lower when spread over the cell in r²SCAN+rVV10, where a higher state that holds it is counted."]}}, {"transition": "(+1/-1)", "caution": "Some of these results are doubtful; see the notes after them.", "from_the_vacuum_eV": {"HSE06": -5.94, "screened hybrid": -6.04, "r²SCAN+rVV10": -5.9, "rev-vdW-DF2": -5.86, "r²SCAN+rVV10 with spin–orbit coupling": -5.87}, "above_the_valence_band_eV": {"HSE06": 0.24, "screened hybrid": 0.46, "r²SCAN+rVV10": 0.09, "rev-vdW-DF2": -0.1, "r²SCAN+rVV10 with spin–orbit coupling": -0.03}, "below_the_conduction_band_eV": {"HSE06": 0.97, "screened hybrid": 1.36, "r²SCAN+rVV10": 0.75, "rev-vdW-DF2": 0.56, "r²SCAN+rVV10 with spin–orbit coupling": 0.72}, "notes_on_the_results": {"caution": ["At the charge +1, r²SCAN+rVV10 has another shape or spin than HSE06, and rev-vdW-DF2 starts from that."]}}], "agreement_of_the_methods": "HSE06, r²SCAN+rVV10 and rev-vdW-DF2 agree on the sign of the formation energy from the elements, and span 0.97 eV, or 16% of the largest. HSE06, screened hybrid, r²SCAN+rVV10 and rev-vdW-DF2 agree on its charge at mid-gap. From the vacuum, the 4 functionals' (+1/0) levels span 0.20 eV, or 17% of HSE06's gap. From the vacuum, the 4 functionals' (0/-1) levels span 0.36 eV, or 30% of HSE06's gap. From the vacuum, the 4 functionals' (-1/-2) levels span 0.11 eV, or 9% of HSE06's gap. From the vacuum, the 4 functionals' (+1/-1) levels span 0.18 eV, or 15% of HSE06's gap.", "states": [{"charge": 1, "method": "HSE06", "net_spin_μB": 0, "structure": "One Au lies 0.06 Å along the normal from a site of Zr, with 4 Se at 2.52 Å and 2 Zr at 3.73 Å. From it, that site's other neighbours are 2 Se at 3.17 and 3.64 Å. Of the host's atoms, these have drawn together: Se–Se from 3.79 to 2.38 Å. Of the host's atoms, these have drawn apart: Se–Zr from 2.69 to 3.59 Å. The sheet bends by 0.2 Å across the cell.", "Bader_charges_e": ["Au +0.13"], "one_electron_levels_in_the_gap_eV": {"HSE06": [], "r²SCAN+rVV10 with spin–orbit coupling": ["0.29 (×2): empty", "0.34 (×2): empty"]}, "charge_correction_eV": 0.41, "nearest_atoms": ["Au 0.00 0.00 0.07", "Se 1.80 0.95 -1.41", "Se 0.04 -2.10 -1.32", "Se -0.12 2.10 1.47", "Se -1.74 -0.98 1.61", "Se 2.17 -1.23 2.02", "Se -2.80 1.31 -1.85", "Zr 1.84 3.24 0.01", "Zr 3.72 -0.07 0.34", "Zr 1.92 -3.20 0.39", "Zr -3.78 -0.04 0.25", "Zr -1.88 -3.29 0.14", "Zr -1.99 3.40 -0.03"], "next_states_found": [{"higher_by_eV": {"HSE06": 0.03}, "net_spin_μB": 0, "structure": "One Au lies on a site of Zr, with 6 Se at 2.57 Å."}]}, {"charge": 0, "method": "HSE06", "net_spin_μB": 1, "structure": "One Au lies on a site of Zr, with 6 Se at 2.56 (×4) and 2.87 (×2) Å. The sheet bends by 0.1 Å across the cell.", "largest_moments_μB": ["Se 0.28", "Se 0.27", "Au 0.18"], "Bader_charges_e": ["Au +0.18"], "one_electron_levels_in_the_gap_eV": {"HSE06": ["1.07: up, empty, 53% on Se, 34% on Zr, 13% on Au", "0.67: down, empty, 64% on Se, 20% on Zr, 16% on Au", "1.11: down, empty, 48% on Se, 41% on Zr, 10% on Au"], "r²SCAN+rVV10 with spin–orbit coupling": ["0.20: empty", "0.51: empty", "0.57: empty"]}, "nearest_atoms": ["Au 0.00 0.00 0.00", "Se 1.84 1.00 -1.47", "Se 0.05 -2.09 -1.47", "Se -1.84 -1.00 1.48", "Se -0.05 2.09 1.48", "Se -1.96 1.13 -1.74", "Se 1.96 -1.14 1.76", "Zr -1.88 -3.25 0.00", "Zr 1.88 3.25 0.01", "Zr 3.78 -0.04 0.17", "Zr -1.92 3.25 -0.16", "Zr 1.92 -3.26 0.17", "Zr -3.78 0.04 -0.16"], "next_states_found": [{"higher_by_eV": {"HSE06": 0.02}, "net_spin_μB": 1, "structure": "One Au lies on a site of Zr, with 4 Se at 2.53 Å and 2 Zr at 3.67 Å. From it, that site's other neighbours are 2 Se at 3.27 Å. The sheet bends by 0.4 Å across the cell."}, {"higher_by_eV": {"HSE06": 0.51}, "net_spin_μB": 1, "structure": "One Au lies 0.38 Å sideways from a site of Zr, with 5 Se at 2.63 (×2), 2.66, 2.72 and 2.79 Å and 3 Zr at 3.35, 3.39 and 3.61 Å. From it, that site's other neighbours are 1 Se at 3.84 Å. Of the host's atoms, these have drawn together: Se–Se from 3.79 to 2.38 Å. Of the host's atoms, these have drawn apart: Se–Zr from 2.69 to 3.61 Å. The sheet bends by 0.2 Å across the cell."}]}, {"charge": -1, "method": "HSE06", "net_spin_μB": 0, "structure": "One Au lies on a site of Zr, with 4 Se at 2.53 Å and 2 Zr at 3.68 Å. From it, that site's other neighbours are 2 Se at 3.27 Å. The sheet bends by 0.4 Å across the cell.", "Bader_charges_e": ["Au +0.15"], "one_electron_levels_in_the_gap_eV": {"HSE06": [], "r²SCAN+rVV10 with spin–orbit coupling": []}, "charge_correction_eV": 0.41, "nearest_atoms": ["Au 0.00 0.00 0.00", "Se -0.17 2.11 1.38", "Se 0.17 -2.12 -1.38", "Se 1.92 0.91 -1.38", "Se -1.91 -0.92 1.38", "Se -2.19 1.26 -2.08", "Se 2.19 -1.26 2.08", "Zr 1.84 3.18 0.00", "Zr -1.84 -3.19 0.00", "Zr -1.96 3.21 -0.44", "Zr -3.76 0.09 -0.43", "Zr 3.77 -0.09 0.43", "Zr 1.96 -3.22 0.43"]}, {"charge": -2, "method": "HSE06", "net_spin_μB": 1, "structure": "One Au lies 0.17 Å along the normal and 0.48 Å sideways from a site of Zr, with 5 Se at 2.66 (×2), 2.72 (×2) and 2.74 Å and 4 Zr at 3.28 (×2) and 3.67 (×2) Å. From it, that site's other neighbours are 1 Se at 3.62 Å. The sheet bends by 0.2 Å across the cell.", "largest_moments_μB": ["Au 0.23", "Se 0.16", "Se 0.16", "Se 0.16", "Se 0.16"], "Bader_charges_e": ["Au +0.07"], "one_electron_levels_in_the_gap_eV": {"HSE06": ["0.44: up, filled, 69% on Se, 18% on Au, 13% on Zr"], "r²SCAN+rVV10 with spin–orbit coupling": ["0.35: filled"]}, "charge_correction_eV": 1.67, "nearest_atoms": ["Au 0.00 0.00 -0.15", "Se 2.31 0.73 -1.39", "Se 0.53 -2.36 -1.40", "Se 0.28 2.01 1.57", "Se -1.60 -1.24 1.58", "Se -1.78 1.03 -1.95", "Se 2.56 -1.48 1.93", "Zr -1.46 2.94 -0.20", "Zr -3.28 -0.19 -0.19", "Zr -1.39 -3.38 0.04", "Zr 2.24 2.90 0.03", "Zr 2.34 -3.43 0.30", "Zr 4.15 -0.30 0.30"]}], "lowest_neutral_shapes_of_the_search": [{"method": "r²SCAN+rVV10, roughly, in the small cell", "above_the_lowest_eV": 0.0, "net_spin_μB": 1, "structure": "One Au lies on a site of Zr, with 6 Se at 2.58 (×4) and 2.84 (×2) Å."}, {"method": "r²SCAN+rVV10, roughly, in the small cell", "above_the_lowest_eV": 0.91, "net_spin_μB": 1, "structure": "One Au lies 0.28 Å sideways from a site of Zr, with 5 Se at 2.62 (×2), 2.64, 2.73 and 2.88 Å and 3 Zr at 3.44, 3.47 and 3.55 Å. From it, that site's other neighbours are 1 Se at 3.71 Å. Of the host's atoms, these have drawn together: Se–Se from 3.79 to 2.41 Å. Of the host's atoms, these have drawn apart: Se–Zr from 2.69 to 3.63 Å."}, {"method": "r²SCAN+rVV10, roughly, in the small cell", "above_the_lowest_eV": 1.05, "net_spin_μB": 1, "structure": "One Au lies 0.99 Å along the normal and 1.03 Å sideways from a site of Zr, with 4 Se at 2.48 (×2), 2.68 and 2.80 Å and 2 Zr at 2.99 and 3.06 Å. From it, that site's other neighbours are 2 Se at 3.27 and 4.20 Å. Of the host's atoms, these have drawn together: Se–Se from 3.82 to 2.41 Å. The sheet bends by 0.2 Å across the cell."}], "run_times": ["r²SCAN+rVV10 single point in our DFT code (36 atoms): 15 s on 4 vCPUs (AMD EPYC).", "r²SCAN+rVV10 rough relaxations of the search, up to eight in turn, in our DFT code, 16 runs (36 atoms): 57 to 1,141 s each on 4 vCPUs (AMD EPYC 9755).", "relaxations with a learned potential, and not DFT (36 atoms): 6 s on one shared H100.", "r²SCAN+rVV10 single point in our DFT code, 6 runs (108 atoms): 42 to 240 s each on 16 vCPUs (AMD EPYC, AMD EPYC 9755, Intel Xeon 6975P-C).", "r²SCAN+rVV10 relaxation in our DFT code, 10 runs (108 atoms): 174 to 775 s each on 16 vCPUs (AMD EPYC 9755).", "HSE06 single point in our DFT code (108 atoms): 16 s on one H200.", "HSE06 relaxation in our DFT code, 12 runs (108 atoms): 14 to 30 s each on one H100.", "HSE06 search for a lower electronic state in our DFT code, 6 runs (108 atoms): 38 to 58 s each on one H100.", "r²SCAN+rVV10 search for a lower electronic state in our DFT code, 4 runs (108 atoms): 489 to 765 s each on 16 vCPUs (AMD EPYC 9755).", "screened hybrid single point in our DFT code (108 atoms): 32 s on one H200.", "screened hybrid single point with a search for a lower electronic state in our DFT code, 4 runs (108 atoms): 53 to 104 s each on one H100.", "rev-vdW-DF2 single point in our DFT code (108 atoms): 57 s on 16 vCPUs (AMD EPYC).", "rev-vdW-DF2 relaxation with a search for a lower electronic state in our DFT code, 4 runs (108 atoms): 133 to 851 s each on 16 vCPUs (AMD EPYC 9755).", "r²SCAN+rVV10 spin–orbit single point in our DFT code (108 atoms): 15 s on one H200.", "r²SCAN+rVV10 spin–orbit single point with a search for a lower electronic state in our DFT code, 4 runs (108 atoms): 23 to 45 s each on one H100."]}